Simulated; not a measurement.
{"formula": "Tl2CaP2O6", "space_group": "R-3m", "property": "relaxed structure and formation energy", "method": {"name": "r²SCAN", "program": "our DFT code", "known_error": "On oxides and halides in our tests, it missed measured formation enthalpies by 0.07 eV per atom and volumes by 1% on average. Its competing phases and elements may have used any of our builds. Put on one zero, their energies agreed within 0.13 meV per atom in nine of ten, but about one magnetic run in fifty ended in another state."}, "notes": ["A learned potential took the relaxation's first steps, and DFT finished it. No distortion of lower symmetry was looked for, except any that an order of spins or orbitals brings, so the crystal may be unstable against one.", "The values with spin–orbit coupling rest on a further run, with no atom moved. All the others leave it out. In our tests on six compounds, our DFT code and VASP differed by 0.01 eV per atom on average in the coupling's effect on the formation energy.", "The hull is built from a list of measured and predicted phases of these elements, in the same method. Most of those were relaxed by a learned potential and then loosely by DFT, which in a few left the potential's cell as it was.", "Without spin–orbit coupling, which lowers free atoms of Tl, Pb, Bi and Po, the cohesive energy is too high.", "The formation energy is relative to hcp Tl, fcc Ca, black P (measured enthalpies usually start from red P or else from white P, which lies higher) and O₂ molecules.", "Our list of phases has no other structure of this formula, so none was compared.", "The gap in r²SCAN is typically 20 to 30% too narrow, by our tests.", "With spin–orbit coupling a gap in r²SCAN is usually too narrow, so it needn't be nearer the real one than the gap without."], "values": {"formation_energy_eV_per_atom": -2.248, "energy_above_hull_meV_per_atom": 29, "cohesive_energy_eV_per_atom": 4.98, "band_gap_eV": 3.91, "gap_is_direct": false, "least_direct_gap_eV": 4.23, "density_g_per_cm3": 5.9, "volume_Å3_per_atom": 15.52, "magnetic_order": "none", "formation_energy_with_spin_orbit_eV_per_atom": -2.214, "band_gap_with_spin_orbit_eV": 3.65, "least_direct_gap_with_spin_orbit_eV": 3.83, "dimensions_of_bonding": 3, "is_polar": false, "nearest_neighbours_Å": {"P–O": 1.53, "Ca–O": 2.34, "Tl–O": 2.99}, "neighbours": {"Tl": "12 O (6 at 2.99, 3 at 3.20 and 3 at 3.47 Å) [distorted TlO₁₂ cuboctahedron]", "Ca": "6 O at 2.34 Å [CaO₆ octahedron]", "P": "3 O at 1.53 Å and 1 P at 2.19 Å", "O": "1 P at 1.53 Å, 1 Ca at 2.34 Å and 4 Tl (2 at 2.99, 1 at 3.20 and 1 at 3.47 Å)"}, "shortest_distances_of_other_pairs_Å": {"Tl–P": 3.39, "Tl–Ca": 3.85, "Tl–Tl": 3.97}, "lowest_mixture_of_other_formulas": [{"formula": "Tl2CaP2O7", "space_group": "P2_1/c", "share_of_atoms": 0.779, "formation_energy_eV_per_atom": -2.368, "structure_is_by_analogy": true}, {"formula": "Ca2P2O7", "space_group": "P4_1", "share_of_atoms": 0.143, "formation_energy_eV_per_atom": -3.003}, {"formula": "TlP2", "space_group": "P2_1/c", "share_of_atoms": 0.039, "formation_energy_eV_per_atom": -0.07, "structure_is_by_analogy": true}, {"formula": "Tl", "share_of_atoms": 0.039}], "energy_above_that_mixture_meV_per_atom": 29}, "structure": {"cell": {"a": 5.879, "c": 17.119}, "sites": [["Tl", "6c", 0, 0, 0.2269], ["Ca", "3a", 0, 0, 0], ["P", "6c", 0, 0, 0.4361], ["O", "18h", 0.1445, 0.8555, 0.5892]], "relaxed_in": "r²SCAN", "before_relaxation": {"source": "a calculated one from the Alexandria database", "space_group": "R-3m", "cell": {"a": 5.937, "c": 17.401}, "sites": [["Tl", "6c", 0, 0, 0.2265], ["Ca", "3a", 0, 0, 0], ["P", "6c", 0, 0, 0.4363], ["O", "18h", 0.1444, 0.8556, 0.5888]]}}, "notes_on_the_results": {"notes": ["Through its 12 O, Tl shares faces with 6 Tl, 4 Ca and 1 P, edges with 3 P, and corners with 12 Tl and 3 P. Through its 6 O, Ca shares faces with 8 Tl, and corners with 6 P. Through its 3 O, P shares a face with 1 Tl, edges with 3 Tl, and corners with 3 Tl and 3 Ca.", "No moments survive from a start with parallel spins.", "The band gap is indirect, from the zone-boundary point k = (0, 0, 1.5) to the zone-boundary point k = (0, 0.5, 1). The least direct gap lies at the zone-boundary point k = (0, 0, 1.5). Here k is in the reciprocal axes of the conventional cell."]}, "run_times": {"relaxation_and_ground_state": ["The learned potential PET-MAD, first guess at the structure, which DFT may not use (11 atoms): 8 s on 4 vCPUs (Intel Xeon).", "Our DFT code, r²SCAN single point, 2 runs (11 atoms): 6 s (50 k-points) and 10 s (4×4×4 k-mesh, spin-polarised) on 4 vCPUs (Intel Xeon).", "Our DFT code, r²SCAN relaxation (11 atoms, 4×4×4 k-mesh, 8 steps): 14 s on 4 vCPUs (Intel Xeon).", "Our DFT code, r²SCAN relaxation (11 atoms, 245 k-points, 2 steps): 6 s on 16 vCPUs (Intel Xeon).", "Our DFT code, r²SCAN single point with band energies, 3 runs (11 atoms, 4×4×4 k-mesh): from 6 s (bands at 7 k-points) to 22 s (bands at 62 k-points) on 4 vCPUs (Intel Xeon), summing to 37 s.", "Our DFT code, r²SCAN+SOC single point with band energies (11 atoms, 50 k-points, bands at 9 k-points): 15 s on 4 vCPUs (Intel Xeon).", "Our DFT code, r²SCAN+SOC single point with band energies (11 atoms, 50 k-points, with a search for the band edges over many further k-points): 6 s on 16 vCPUs (Intel Xeon).", "Together these used 9.2 vCPU-minutes."]}}